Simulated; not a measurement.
{"material": "amorphous Hf₈₂Zr₁₈ oxide", "nominal_atomic_percent": {"Hf": 27.33, "O": 66.67, "Zr": 6.0}, "how_its_cells_were_made": "The learned potential PET-MAD-S 1.6 cooled 6 melts of about 100 atoms (starting temperature 4000 to 4400 K) at 89 to 290 K/ps, with its pressure corrected to DFT's, to 45% of their starting temperature, and then to 300 K in a few ps. VASP, in r²SCAN+rVV10 without spin, then relaxed each glass's atoms and volume at 0 K. Springs kept the hot anions from pairing. So fast a quench leaves more disorder than a real glass has, and the composition may really crystallise or unmix.", "cell": "Number 2 of 6. One cell's values scatter about the glass's.", "atoms_in_the_cell": {"Hf": 27, "O": 66, "Zr": 6}, "structure": {"method": "A learned potential's quench, last relaxed in r²SCAN+rVV10 by our DFT code.", "cubic_cell_side_angstrom": 10.659, "positions_angstrom": {"Hf": [[3.11, 5.46, 1.29], [5.81, 7.47, 10.5], [1.62, 0.94, 10.38], [0.61, 3.75, 5.48], [5.41, 5.22, 7.23], [3.5, 10.14, 5.03], [2.81, 3.41, 8.65], [9.71, 1.57, 8.29], [1.91, 6.5, 7.56], [4.16, 0.03, 1.79], [8.79, 10.26, 5.14], [9.6, 7.67, 1.57], [8.56, 6.79, 4.95], [6.66, 0.01, 9.74], [2.02, 8.15, 10.45], [0.22, 4.63, 10.39], [5.53, 5.36, 3.91], [6.39, 8.25, 7.07], [3.79, 3.07, 5.58], [0.87, 10.02, 2.69], [0.77, 9.24, 6.45], [6.44, 1.63, 4.06], [1.69, 2.51, 2.59], [8.97, 1.08, 2.0], [1.36, 7.03, 4.15], [9.16, 4.36, 2.92], [4.9, 2.81, 0.77]], "O": [[8.22, 7.78, 3.06], [2.73, 6.15, 3.13], [9.31, 3.45, 9.24], [9.98, 0.02, 6.81], [5.45, 0.68, 8.12], [4.67, 4.35, 2.27], [7.53, 5.3, 3.63], [8.57, 6.87, 7.09], [8.96, 5.84, 9.4], [0.46, 1.22, 1.6], [2.38, 10.51, 6.69], [1.43, 4.18, 1.47], [5.0, 0.74, 0.09], [2.37, 9.86, 1.13], [2.12, 3.04, 6.75], [9.71, 9.72, 1.79], [4.56, 1.22, 5.35], [10.17, 0.38, 3.94], [2.37, 3.33, 4.25], [3.73, 4.08, 10.42], [3.46, 5.31, 7.98], [7.97, 2.56, 3.25], [2.02, 9.91, 9.38], [7.8, 1.31, 8.53], [7.35, 8.73, 5.3], [5.92, 6.75, 8.46], [4.87, 9.89, 3.58], [5.34, 9.08, 9.21], [4.7, 9.21, 6.49], [1.71, 9.21, 4.36], [5.2, 1.69, 2.51], [3.84, 7.22, 0.55], [0.58, 5.06, 8.3], [0.3, 7.95, 7.86], [5.42, 7.16, 3.26], [6.44, 5.66, 0.38], [9.46, 5.54, 1.16], [9.34, 4.9, 5.5], [10.58, 8.06, 10.41], [10.03, 2.93, 6.83], [7.59, 10.65, 3.38], [6.36, 6.41, 5.83], [10.62, 3.17, 3.64], [7.14, 4.12, 7.7], [2.23, 7.75, 6.02], [3.07, 1.44, 8.95], [7.79, 0.56, 0.59], [10.17, 6.22, 3.56], [5.98, 3.3, 5.16], [4.24, 5.05, 5.46], [7.73, 9.23, 8.26], [1.64, 6.08, 10.5], [2.59, 0.65, 3.36], [10.46, 0.56, 9.71], [1.24, 5.59, 5.68], [7.88, 8.02, 0.06], [2.93, 7.87, 8.67], [6.49, 2.95, 10.32], [5.66, 9.16, 1.21], [1.17, 2.92, 9.77], [3.0, 1.85, 1.12], [7.44, 1.01, 5.81], [9.1, 3.17, 1.18], [4.68, 3.21, 7.51], [9.99, 8.43, 5.19], [0.88, 7.97, 2.23]], "Zr": [[9.13, 4.8, 7.56], [7.85, 4.35, 10.54], [3.73, 10.11, 8.28], [6.45, 2.11, 7.22], [9.12, 7.85, 8.97], [6.5, 8.77, 3.0]]}}, "density": {"method": "The volume that VASP's r²SCAN+rVV10 gave after the learned potential's quench.", "known_error": "It was 4% from the measured density (root mean square) in 45 oxide glasses and dense films.", "g_per_cm3": 8.81}, "thermal_conductivity": {"method": "Calculated by the harmonic theory of Allen and Feldman, in r²SCAN+rVV10 without spin, by our plane-wave PAW DFT code. That relaxed the cell's atoms again at its volume, to 0.003 eV/Å, and found its force constants by perturbation theory, at 500 eV and Γ. They were interpolated to 4×4×4 wavevectors, with the long-ranged forces of the Born charges. A mode's diffusivity sums its couplings to the others by the heat flux, and we gave that sum's delta function a Gaussian's standard deviation of 1.1 meV, which is four spacings of the lower half of the modes. The modes have Bose–Einstein statistics, and the structure is frozen at every temperature. Anharmonicity, the long free paths of sound waves, any electrons' heat and a film's interfaces are left out.", "known_error": "It usually reads low, and it failed its check on films. For about 55 bulk oxide glasses at room temperature, it gave a median 0.8 of the measured value, and 0.65 to 1.1 for eight in ten. About a quarter of those were measured as diffusivities, which we multiplied by our own heat capacities. For 19 oxide and nitride films the median was 0.8 too, but that range was 0.5 to 1.6, and it predicted the changes between one laboratory's films no better than assuming none. In–Zn and In–Ga–Zn oxides read 0.45 to 0.75, and no oxide of Hf or Zr could be checked. Other temperatures are nearly unchecked, and the cold values can be much lower still, as Si₃N₄'s was at 100 K.", "at_300_k_w_per_m_k": 0.905, "along_x_y_and_z_at_300_k_w_per_m_k": [0.918, 0.923, 0.875], "by_temperature_w_per_m_k": {"100 K": 0.44, "150 K": 0.61, "200 K": 0.741, "250 K": 0.837, "300 K": 0.905, "400 K": 0.992, "500 K": 1.04, "600 K": 1.07}}, "dielectric_response": {"method": "Perturbation theory in r²SCAN+rVV10 by our DFT code, on a shifted 2×2×2 mesh, with the ions' part from the harmonic modes at Γ. One soft mode can dominate that part in a cell.", "known_error": "These weren't themselves checked against measurements. In 356 oxide cells both constants were a median 2% above those of a method in VASP, whose static constant erred by about 25% against measured oxides. That one was 1.6 to 1.8 times too high for five of nine films with much La or Zr, and only 0.4 to 0.6 of the four highest measured constants, those of Nb₂O₅, SrTa₂O₆, LaLuO₃ and a bismuth borate.", "electronic_dielectric_constant": 4.5, "static_dielectric_constant": 22.3, "mean_born_charges_e": {"Hf": 5.04, "O": -2.53, "Zr": 5.12}}, "notes_on_the_results": {"remarks": ["1 of the 6 melts showed Bragg peaks at first, and ended amorphous only when cooled again, faster."]}, "run_times": ["r²SCAN+rVV10 relaxation, perturbation theory with a field and Allen–Feldman sums in our DFT code (99 atoms): 842 s on 16 vCPUs (AMD EPYC)."]}